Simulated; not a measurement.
{"formula": "Ba2MnPt3Sn4", "space_group": "P-4m2", "property": "Bader charges", "method": {"name": "r²SCAN, with Bader's analysis of the density", "program": "our DFT code", "known_error": "In our tests on over 100 crystals, our DFT code's and VASP's mean charges of an element differed by 0.01 e in the median, and by about 0.3 e at most, in perchlorates, where our DFT code's match a calculation with all the electrons."}, "notes": ["Sites are numbered by element in the order of the structure's list, and are given only where an element's atoms differ by 0.05 e or more.", "A Bader charge is not an oxidation state: in a salt it's usually smaller, and in an alloy it also counts how the atoms share the space.", "Our own script averages the atoms' charges, and gives any maximum of the density on a bond between two like atoms of a non-metal or metalloid to those atoms.", "Electrons between the atoms, as in an electride, count as an atom's unless the density has a maximum there.", "The values leave out spin–orbit coupling.", "The remaining notes are on the crystal's structure and ground state.", "r²SCAN can give a metal moments that are too large, or that the real one lacks, and can choose the wrong order."], "caution": "The crystal's structure or ground state is in some doubt; see the notes after the results.", "structure": {"cell": {"a": 4.726, "c": 11.013}, "sites": [["Ba", "2g", 0, 0.5, 0.2487], ["Mn", "1a", 0, 0, 0], ["Pt", "1b", 0.5, 0.5, 0], ["Pt", "2g", 0, 0.5, 0.6215], ["Sn", "1c", 0.5, 0.5, 0.5], ["Sn", "1d", 0, 0, 0.5], ["Sn", "2g", 0, 0.5, 0.8713]], "relaxed_in": "r²SCAN", "starting_structure": "a calculated one from the Alexandria database"}, "values": {"mean_charges_e": {"Ba": 1.29, "Mn": 0.47, "Pt": -1.29, "Sn": 0.21}, "charges_of_unlike_sites_e": {"Pt1": -1.19, "Pt2": -1.34, "Sn1": 0.52, "Sn2": 0.53, "Sn3": -0.11}, "mean_basin_volumes_Å3": {"Ba": 25.8, "Mn": 17.0, "Pt": 27.8, "Sn": 23.5}}, "ground_state": {"method": "r²SCAN", "program": "our DFT code", "energy_above_hull_meV_per_atom": 58, "magnetic_order": "ferromagnetic", "kind_of_order_is_decided_in_this_method": false}, "notes_on_the_results": {"notes": ["The remaining notes are on the crystal's structure and ground state.", "The magnetic order is undecided, since the lowest states are too close to rank with confidence."]}, "run_times": {"this_property": ["Our DFT code, r²SCAN single point with Bader charges (10 atoms, 512 k-points, spin-polarised): 53 s on 16 vCPUs (AMD EPYC)."]}}